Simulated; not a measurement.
{"formula": "BaZn2As2", "space_group": "Pnma", "property": "point defect", "of": {"defect": "Zn vacancy", "site": ["Zn", "4c", 0.099, 0.25, 0.0505]}, "method": {"name": "r²SCAN supercell at one k-point, searched from several starting structures in PBEsol, corrected for its size, and set against HSE06's band edges", "program": "VASP 6.6.1, with our DFT code for the band edges and the permittivity, and pydefect 0.10.1 for the correction", "known_error": "This sort of defect wasn't checked systematically, but donors' levels deeper than 0.1 eV were 0.4 eV from measured ones on average, and anion vacancies' 0.6 eV; formation energies were 0.5 eV off for Schottky and Frenkel pairs, nearly all in halides, and a like calculation of neutral oxygen vacancies was 0.8 eV off."}, "notes": ["At a charge of 0 or above, the vacancy's holes can bond the anions around it in many ways. So further starting structures brought those anions together, or moved one towards the empty site. The most promising new structures, if any, were also relaxed in r²SCAN, and count where it finds them clearly lower. A still lower one isn't ruled out."], "caution": "Some of these results are doubtful; see the notes after them.", "structure": {"cell": {"a": 10.032, "b": 4.246, "c": 10.874}, "sites": [["Ba", "4c", 0.247, 0.25, 0.3262], ["Zn", "4c", 0.048, 0.25, 0.6172], ["Zn", "4c", 0.099, 0.25, 0.0505], ["As", "4c", 0.3504, 0.25, 0.0399], ["As", "4c", 0.4788, 0.25, 0.6595]], "relaxed_in": "r²SCAN", "starting_structure": "a measured one from the Crystallography Open Database"}, "values": {"host_band_gap_eV": 0.78, "stable_charges": [0, -1, -2], "transition_levels": [{"charges": "0/-1", "above_valence_band_eV": 0.01, "below_conduction_band_eV": 0.77, "kind": "shallow acceptor"}, {"charges": "-1/-2", "above_valence_band_eV": 0.04, "below_conduction_band_eV": 0.74, "kind": "shallow acceptor"}], "formation_energy_with_fermi_level_at_valence_band_top_eV": {"0": 0.96, "-1": 0.97, "-2": 1.0}, "formation_energy_with_fermi_level_in_mid_gap_eV": 0.22, "growth_for_these_energies": {"favours_the_defect": "most", "chemical_potentials_from_elements_at_0_K_eV": {"Zn": -0.63}, "in_equilibrium_with": ["solid BaAs₂ from the Materials Project"]}, "opposite_growth": {"chemical_potentials_from_elements_at_0_K_eV": {"Zn": 0.0}, "in_equilibrium_with": ["elemental Zn"], "adds_to_formation_energy_eV": 0.63}}, "ground_state": {"method": "r²SCAN", "program": "our DFT code", "energy_above_hull_meV_per_atom": 0, "magnetic_order": "none"}, "notes_on_the_results": {"notes": ["Charges from +2 to −2 were calculated, in a supercell of 60 atoms whose images lie 10.0 Å apart. There, at one mean-value k-point, away from Γ, VASP relaxed 21 defect structures with PBEsol, and then, with r²SCAN, the best at each charge that the defect held. A relaxation stops, often at its first step in the second functional, once it is predicted to gain under 4 meV more in the first or 8 meV in the second, and that gain is counted. One that runs out of steps may have up to 50 meV left. The size correction (after Kumagai and Oba) uses a static permittivity of 19 to 24 by axis, from our DFT code's perturbation theory with r²SCAN. That functional gives this crystal a direct gap of only 0.54 eV, so the permittivity is a rough one, from a coarse k-mesh that avoids the points of high symmetry. Of two sites it is on the one that is lowest at a charge of −2, by 0.33 eV in PBEsol. Its other charges were started only there, and on another site its levels may differ.", "Aligned by the mean electrostatic potential, HSE06's valence-band top lies 0.17 eV below r²SCAN's, and its conduction-band bottom 0.10 eV above r²SCAN's, whose gap is 0.51 eV with the supercell's settings. Unless it is said below, a deep level stays put while those edges move, so its depth changes by that edge's shift.", "The level (0/−1) is shallow: no deeper state of its hole was found by a search that began in PBEsol, and a hydrogen-like model with a calculated band mass of 0.32 free-electron masses binds it by under 0.01 eV. The level (−1/−2) is shallow: no deeper state of its hole was found by a search that began in PBEsol, and a hydrogen-like model with a calculated band mass of 0.32 free-electron masses binds it by roughly 0.037 eV.", "At a charge of −2, its 4 nearest As (at first 2.52 to 2.58 Å away) move about 0.05 Å outwards.", "With the Fermi level at the valence-band top, the formation energy is 2.88 eV at a charge of +2 and 3.23 eV at +1. By these runs those charges are never stable, and in a larger cell the defect may not keep them.", "With the Fermi level less than 0.28 eV below the conduction-band bottom its energy is below zero, so it would form until it had pushed the Fermi level back.", "The remaining notes are on the crystal's structure and ground state.", "Learned potentials relaxed some other structures of this formula and put them higher, and DFT didn't calculate them, so one may still be lower.", "At its size, the gap in r²SCAN is typically 20 to 40% too narrow, by our tests, and can be under half the real one."]}, "run_times": {"this_property": ["Our DFT code, r²SCAN single point (20 atoms, 24 k-points): 17 s on 4 vCPUs (Intel Xeon 6975P-C).", "Our DFT code, HSE06 single point (20 atoms, 32 k-points): 1.8 min on 32 vCPUs (AMD EPYC).", "Our DFT code, r²SCAN single point with band energies (20 atoms, 63 k-points, bands at 4 k-points): 18 s on 4 vCPUs (AMD EPYC 9R45).", "Our DFT code, r²SCAN DFPT permittivity and Born charges with their ground state (20 atoms, 20 k-points): 46 s on one H100 GPU.", "Our DFT code, r²SCAN DFPT Γ-point phonons with their ground state (20 atoms, 20 k-points): 24 min on 16 vCPUs (AMD EPYC).", "pydefect, finite-size charge corrections, 15 runs: 2 to 3 s each on 4 vCPUs, summing to 39 s.", "Its runs, timed or not, include those on the perfect crystal, and any on an element, but not those behind its hull of competing phases."]}}